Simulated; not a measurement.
{"formula": "Li2CuPtO4", "space_group": "P2/m", "property": "Bader charges", "method": {"name": "r²SCAN+U (U = 3 eV on Cu), with Bader's analysis of the density", "program": "our DFT code", "known_error": "In our tests on over 100 crystals, our DFT code's and VASP's mean charges of an element differed by 0.01 e in the median, and by about 0.3 e at most, in perchlorates, where our DFT code's match a calculation with all the electrons."}, "notes": ["A Bader charge is not an oxidation state: in a salt it's usually smaller, and in an alloy it also counts how the atoms share the space.", "Our own script averages the atoms' charges, and gives any maximum of the density on a bond between two like atoms of a non-metal or metalloid to those atoms.", "The values leave out spin–orbit coupling.", "The remaining notes are on the crystal's structure and ground state.", "In our tests on ten oxides and oxychlorides of divalent Cu, the gap in r²SCAN with a U missed measured ones by 0.4 eV on average, and was from 1.0 too narrow to 0.4 too wide.", "r²SCAN+U can choose the wrong magnetic order, or give one to a crystal that really has none.", "Where Cu is beyond divalent, the gap and the moments can be false: r²SCAN with a U gave both to LaCuO₃, whose films are paramagnetic metals (Wang et al., arXiv:2504.07369, 2025)."], "values": {"mean_charges_e": {"Li": 0.91, "Cu": 1.14, "Pt": 1.55, "O": -1.13}, "mean_basin_volumes_Å3": {"Li": 3.1, "Cu": 9.7, "Pt": 12.1, "O": 12.2}}, "structure": {"cell": {"a": 5.278, "b": 2.934, "c": 5.697, "beta": 119.56}, "sites": [["Li", "1a", 0, 0, 0], ["Li", "1h", 0.5, 0.5, 0.5], ["Cu", "1c", 0, 0, 0.5], ["Pt", "1e", 0.5, 0.5, 0], ["O", "2m", 0.4544, 0, 0.2216], ["O", "2n", 0.0601, 0.5, 0.7571]], "relaxed_in": "r²SCAN+U (U = 3 eV on Cu)", "starting_structure": "a calculated one from the Alexandria database"}, "ground_state": {"method": "r²SCAN+U", "program": "our DFT code", "energy_above_hull_meV_per_atom": 31, "magnetic_order": "antiferromagnetic"}, "run_times": {"this_property": ["Our DFT code, r²SCAN+U single point with Bader charges (16 atoms, 264 k-points, spin-polarised): 59 s on 16 vCPUs (Intel Xeon)."]}}